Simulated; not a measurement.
{"formula": "MgRh3B", "space_group": "P6_3/mmc", "property": "plasma frequency and Fermi velocity", "method": {"name": "r²SCAN", "program": "The DFT code and BoltzTraP2 26.3.1", "known_error": "In our tests on 28 metals, its plasma frequencies missed the measured ones by 13% in the median and were mostly too high, most of all in the magnets Fe and FeSn, at 1.7 and 2.6 times the measured."}, "notes": ["BoltzTraP2 interpolated the bands from 5400 irreducible k-points. The sums over the Fermi surface are at 300 K, without spin–orbit coupling. The plasma frequency is Drude's, unscreened. All electrons are taken to have one mean free path λ, which isn't calculated. Correlations that make electrons heavier are left out."], "structure": {"cell": {"a": 5.627, "c": 4.826}, "sites": [["Mg", "2c", "1/3", "2/3", 0.25], ["Rh", "6h", 0.8276, 0.6552, 0.25], ["B", "2a", 0, 0, 0]], "relaxed_in": "r²SCAN", "starting_structure": "a calculated one from the Alexandria database"}, "values": {"plasma_frequency_eV": 4.31, "rms_fermi_velocity_1e5_m_per_s": 3.38, "resistivity_times_mean_free_path_1e-16_ohm_m2": 9.92, "lowest_plasma_frequency_eV": 4.08, "highest_plasma_frequency_eV": 4.74, "resistivity_times_mean_free_path_along_best_axis_1e-16_ohm_m2": 8.0, "resistivity_times_mean_free_path_along_worst_axis_1e-16_ohm_m2": 11.3}, "ground_state": {"method": "r²SCAN", "program": "dft", "energy_above_hull_meV_per_atom": 66, "magnetic_order": "none"}, "notes_on_the_results": {"notes": ["The plasma frequency is 4.08 eV in the ab plane and 4.74 along c, with a root mean square of 4.31. On their own k-mesh, these sums have 0.82 states per eV and atom at the Fermi level.", "The resistivity times λ is 11.3 × 10⁻¹⁶ Ω m² in the ab plane and 8.00 along c, with a harmonic mean of 9.92."]}, "run_times": {"this_property": ["r²SCAN single point with band energies (10 atoms, 392 k-points, bands at 60 k-points): 11 s on 4 vCPUs (Intel Xeon).", "r²SCAN single point with band energies, 14 runs (10 atoms, 392 k-points): from 8 s (bands at 152 k-points) to 29 s (bands at 1,350 k-points) on 16 vCPUs, summing to 4.4 min.", "BoltzTraP2, band interpolation and Boltzmann transport, 5 runs (10 atoms, 6 bands): from 3 s (60 irreducible k-points) to 36 s (2,040 irreducible k-points) on 4 vCPUs (AMD EPYC), summing to 55 s.", "BoltzTraP2, band interpolation and Boltzmann transport (10 atoms, 6 bands, 5,400 irreducible k-points): 2.9 min on 32 vCPUs (AMD EPYC).", "Together these used 2.8 vCPU-hours."]}}